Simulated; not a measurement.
{"film": "RuAl", "face": "RuAl(100)", "precursor": "Ru(EtCp)2", "co_reactants": ["AlCl3", "H2"], "abbreviations": {"EtCpH": "1-ethylcyclopentadiene, C7H10", "EtCp": "ethylcyclopentadienyl, C7H9"}, "about": "A calculated cycle of thermal atomic layer deposition (ALD), in growth on one face of the film itself, so it says nothing of nucleation on another material. Its values are calculated, and use a measurement only where they say so. The precursor and the process may never have been tried, and volatility wasn't calculated. * marks an adsorbed species, (g) a gas and (s) a solid. Formulas show which atoms are joined, and no multiple bonds.", "caveat": "In rev-vdW-DF2's tests of this slab with Cl, CO and an adatom, a finer k-mesh than the energies' moved an energy of adsorption by up to 0.02 eV (0.9%), a wider cell (where the site was the same) by 0.02 eV (0.9%), and more held layers by 0.02 eV (1.2%), where the percentages are of those energies' mean size.", "series": ["Thermal ALD on RuAl(100) with AlCl3 and then H2, in which the metal's precursor changes", "Thermal ALD on RuAl(100) from Ru(EtCp)2, in which the co-reactant changes", "Thermal ALD from Ru(EtCp)2 and AlCl3 and then H2, in which the film or its face changes"], "conditions": "Ru(EtCp)2 at 10 Pa for 2 s, then AlCl3 at 100 Pa for 10 s, then H2 at 100 Pa for 10 s, each followed by 5 s in vacuum. Single AlCl3 units are in equilibrium with larger molecules, which are taken to land as such units with no barrier.", "method": {"slab": "The slab was cut from the crystal at rev-vdW-DF2's lattice (a = 2.993 Å), and is 8.8 Å thick, with its lowest 57% of atoms held and Al outermost. In rev-vdW-DF2 it had the lowest surface energy of 8 endings of 5 low-index faces that aren't polar, each in its smallest cell, at chemical potentials midway between those of the film's equilibria with its two neighbouring solids.", "dft": "Plane-wave PAW DFT in our DFT code. Each adsorbed fragment and each step was calculated alone on a slab about 11 to 14 Å wide. Learned potentials proposed poses and paths, and rev-vdW-DF2 gave the structures and the adsorbates' harmonic vibrations. r²SCAN+rVV10, optB88-vdW and RPBE are single points on those. optB88-vdW is close kin to rev-vdW-DF2, so their agreement shows little. RPBE has no dispersion, and can leave a molecule unbound on those structures, which acts as a false barrier to its landing, so its kinetics means little for bulky precursors.", "network": "The steps were listed by rule: the loss of each ligand, the scissions of small fragments, chosen transfers of H and of ligands, and the ways to volatile products. A step outside that list may be faster. A metal complex or silane that any of our cycles doses is taken only in the pose in which it lands, even where a step makes it on the face. Some have a form that is lower by 0.2 to about 2 eV, so such a step can be far too slow. A larger ligand breaks down only by the one or two routes that a rough search with the learned potential PET-MAD found easiest, and takes H in one order. That choice matters: for one Ru precursor, adding other cycles' carbon fragments cut the growth 7 to 600 times, and the precursor's own deposition thousands of times. The co-reactant by itself runs on all this cycle's steps, which depend on the precursor's ligands, so its own deposit, and whether growth counts as self-limited, can differ greatly between cycles on one face.", "rates": "Harmonic transition-state theory, on the adsorbates' own modes less a saddle's lowest, with those under 50 cm⁻¹ raised to that, and ideal gases with their full entropy. There's no tunnelling, and equivalent paths count once. Diffusion and a molecule's landing in its adsorbed state are assumed to have no barrier. An atom joins or leaves a solid, with no barrier, as a bare adatom. On a flat face a lone one usually lies well above the solid, so the last ligand may leave more easily at a real step or island. A metal atom can also do so with one of the face's O, as at a kink, and in a further run with one halogen. Either can give etching, which may or may not be real. Where DFT's layers of a compound film's own elements, or of Al or Zn, gather into islands, atoms also pass straight between those and the solids, which can speed etching as well as growth, though a step's values are a lone adatom's. Other atoms first have to leave theirs.", "simulation": "Our own mean-field rate equations, with 15 sites a nm² and nothing fitted to measurements, ran from the clean face for up to 100 cycles. Residues can go on building up for thousands, so even a growth that isn't marked as still changing may later fall, or stop. By-products never return, one with a metal, Si or B but no C or H leaves no faster than its vapour pressure in that functional allows (where it isn't also a reactant, and the calculated solids and 100 Pa of O2 can make it up; RPBE's is often many powers of ten above the others', and can give false etching), and the face keeps its structure. In a cycle, residues stay on top and block the face, and a solid that their chemical potentials favour is only noted. The precursor was also run by itself, on the steps that all its cycles on this face share, and once more with its metal's carbides, nitrides, oxides and phosphides free to grow and one atomic layer of the film within reach. Any carbon of its own can also become graphite, with no barrier, in a third such run, and in no other. In those three its own O, and its N except on a nitride, are crowded as its other fragments are. No other solid has a surface of its own, so the model can miss the growth of an oxide that ends a real window. The cycles ended sooner only where they repeated exactly, or were very slow to integrate. Any others are marked as still changing if their deposit varied by over 5% plus 0.005 atoms a nm² in the last 30, unless they swing. A swing's mean can depend on the time steps. The metal and each calculated compound of the film's two elements can grow, with no barrier to nucleation or to mixing, though a bare metal atom reaches a compound only through its pure solid, and one atomic layer of the earlier film can react in each cycle, or in the whole of a reactant's run by itself. Many windows rest on that depth. Bare foreign adatoms that are under 1e-20 a site name no solid, unless the face also holds islands of them, or bare carbon chains. A gas whose solids weren't calculated is assumed to have another halide's vapour pressure: RuCl3 takes RuI3's. In rev-vdW-DF2 at 300 °C, 37 pairs of one metal's like chlorides, bromides and iodides, of which at least one was under 100 Pa, differed by a mean 0.8 powers of ten (6% of the free energy of vaporisation), and Mo's and Rh's fluorides by up to 4.", "crowding": "A fragment's binding weakens as in DFT's layers of it, or of one with the same two or more atoms other than H, and steeply beyond the densest, which a small cell can make too sharp for a large ligand. Any other, and NH3, is raised by the layer's spreading pressure times its van der Waals footprint, and if it's volatile by at most its binding. Any attraction in DFT's layers is left out, unless single atoms gather into islands. A gas with a calculated vapour pressure counts as volatile above 1e-4 Pa, a sharp switch that can itself start or stop the growth. Only this cycle's own layers lend their curves, so another cycle on this face may crowd the same fragment differently. A molecule that may lie on top of the layer takes almost no room, so one that evaporates slowly can pile up past a layer. A metal complex's saddle is raised as its reactants are, and any other by the mean of its two sides. There are no hydrogen bonds between unlike species, so NH3 and H2O are hindered too much. In 5678 of our rev-vdW-DF2 calculations of a fragment or a saddle in a layer of another, made after this rule was chosen, the mean rise was 0.52 eV, and 0.80 eV by this rule, whose mean error was 0.50 eV (77% of the rises' mean size). 40% of those layers were of O, CO, Cl or F, and 75% on pure metals. A full layer can jam, since a step's products need their whole size in it, which can give a false lack of growth. Growth can be very sensitive to those sizes: making one residue 7% smaller cut one cycle's a hundredfold, and giving fragments that differ only in H their own sizes, in place of one, moved some onsets by over 200 K, in several functionals alike. The model also assumes that H crowds only H, that bare metal atoms crowd only each other, that a co-reactant's own O, N, halogen, Si, B, Al or Zn species crowd only each other (but for O beside a halide or oxide precursor), and that all the rest crowd each other. In DFT's layers those groups do crowd each other. The assumption stands in for a real layer's defects and for reactions on top of it, so the groups' amounts can add up to more than a real face holds. One further run has a single group. Where a layer was calculated in two cells, and its lone fragment binds more strongly in the wider one than in the narrower, that gain is left out, as is any smaller repulsion."}, "checks_against_measurements": ["This model missed our pass mark against published processes (70% of each outcome right, and temperatures within 50 K, better than guessing their median and 75% in order). So did an earlier version, whose cases guided its changes. It ran at its own doses, on flat faces, and is fitted to no case, but wasn't built blind to any. Growth counted, self-limited or not, at any temperature that the paper tried, unless one foreign solid stayed favoured. The figures are rev-vdW-DF2's. Its new cases are too few for a pass. Of 6 processes that grew the metal, it grew it in 3, but all of those are just old cases with one more dose. In 6 that grew an oxide or a nitride, it grew no metal, but nothing else either. For 7 precursors, its temperatures of decomposition were a mean 219 K from the published ones (42% of the absolute temperature; +162 K with its sign), or 120 K (23%; +40 K) if their carbon can become graphite, against 85 K for guessing their median. Many of the published ones are only upper bounds, and one is disputed. On the old cases, which are no test of the changes, it grew the metal in 19 of the 24 that did (RPBE in 4, and rev-vdW-DF2 in 2 if every adsorbate crowds every other), and wrongly in 3 of the 11 that didn't. It was off by 78 K (16%; +58 K) in 18 lowest reported temperatures of growth, against 47 K for guessing, and by 267 K (50%; +255 K) in 8 of decomposition, or 126 K (24%; +37 K) with graphite, against 86 K. Temperatures outside 50 to 650 °C count as those ends, and without graphite 9 of the 15 precursors didn't decompose below 650 °C. Most of the processes that grew the metal burn the ligands of Ru, Rh or Ir, and none confirms the model's growth from a chloride, or of a silicide or an aluminide.", "Against the tabulated enthalpies of 26 whole reactions of 12 precursors (halides, carbonyls and RuO₄), for each molecule of precursor, the mean absolute error was 1.57 eV (47% of the mean size) in rev-vdW-DF2, 1.59 (47%) in r²SCAN+rVV10, 1.94 (57%) in optB88-vdW and 1.76 (52%) in RPBE. Every one was too far uphill in every method, so the methods' spread doesn't show this error. VASP repeated three of them in all but RPBE, and was a further 0.05 to 0.36 eV uphill (2% to 13% of the error). In rev-vdW-DF2, 93 differences between them of over 0.3 eV (5.1 on average) were 15% off, and 95% had the right sign. So rev-vdW-DF2 missed our pass mark (0.5 eV and 15%). For 3 that burn two precursors' ligands, the mean absolute error was 5.53 eV (8.9% of the mean size) in rev-vdW-DF2, 4.46 (7.1%) in r²SCAN+rVV10, 5.67 (9.1%) in optB88-vdW and 4.88 (7.8%) in RPBE. So rev-vdW-DF2 missed our pass mark (the same).", "Against 15 barriers of small molecules on Ru, Rh, Ir and NiAl, derived from measurements (three are those of functionals that match molecular beams, one of them RPBE), the mean absolute error was 0.41 eV (46% of the mean size) in rev-vdW-DF2, 0.50 (55%) in r²SCAN+rVV10, 0.35 (39%) in optB88-vdW and 0.16 (18%) in RPBE. On average rev-vdW-DF2 put the 7 from the gas 0.56 eV (77%) too low, the 5 splittings on the surface 0.29 eV (31%) too low and the 3 recombinations 0.28 eV (22%) too high. In rev-vdW-DF2, 29 differences between them of over 0.2 eV (0.87 on average) were 58% off, and 86% had the right sign. So rev-vdW-DF2 missed our pass mark (0.2 eV and 25%, with differences under 50% off and 85% right in sign). RPBE met it. Trends between faces are barely tested. No measured case had a halogen, a precursor or a large ligand, or was on Mo or a silicide.", "Against 9 binding energies of H, O and small molecules on Ru, Rh and Ir, derived from measurements, the mean absolute error was 0.33 eV (29% of the mean size) in rev-vdW-DF2, 0.49 (43%) in r²SCAN+rVV10, 0.33 (29%) in optB88-vdW and 0.29 (25%) in RPBE. In rev-vdW-DF2, all of them were too strong. RPBE's error is mostly that of NH₃ and two alkanes, which it binds too weakly or not at all. In rev-vdW-DF2, 7 differences between them of over 0.2 eV (0.61 on average) were 25% off, and 100% had the right sign. So rev-vdW-DF2 missed our pass mark (0.2 eV and 25%, with differences under 50% off and 85% right in sign). Trends between faces are barely tested. No measured case had a halogen, a precursor or a large ligand, or was on Mo or a compound."], "this_network": {"fragments": 66, "steps": {"with a saddle": 78, "with no saddle on their lowest proposed path": 4, "with an estimated top": 2, "dropped, since a fragment of theirs falls apart by itself": 1, "left out for want of a value": 1}, "layers": 11, "left_out": ["Ru(EtCp)2* → Ru(EtCp)* + (EtCp)*"]}, "how_steps_are_given": "Each functional's list is the reaction energy and the barrier (electronic, in eV), and log10 of the rate constant per second at 200, 300 and 400 °C. All are for the bare face, and count from reactants that lie apart, so crowding changes them. A rate is the constant times each reactant's coverage, and a landing's is for one site at its dose's pressure. The bonds and the prefactor are rev-vdW-DF2's, and the prefactor goes with the electronic barrier at 300 °C. The lists of fastest steps rank only scissions, chosen transfers and desorption, and not additions or most other reverse steps, which may be faster.", "cycle": {"simulation": "rev-vdW-DF2's at 400 °C", "outcome": "no growth of RuAl, with solid C favoured", "route": "A closed route for one unit of film, which doesn't run at any useful rate. It's pieced together from the commonest steps in any of that simulation's cycles, with a preference for taking up a co-reactant and for ordinary by-products.", "net": {"reaction": "Ru(EtCp)2(g) + 1/2 [AlCl3]2(g) + 13/2 H2(g) → RuAl(s) + 7 C2H4(g) + 3 HCl(g)", "electronic energy, and free energy at 200, 300 and 400 °C with each gas at 1 bar, in eV": {"rev-vdW-DF2": [4.74, 2.7, 2.18, 1.69], "r²SCAN+rVV10": [4.91, 2.87, 2.35, 1.86], "optB88-vdW": [4.73, 2.7, 2.18, 1.68], "RPBE": [3.07, 1.04, 0.51, 0.02]}, "agreement": "The functionals agree on the sign at 300 °C, where they differ by up to 1.84 eV, or 102% of its mean size.", "by_other_methods": {"about": "Enthalpy at 298 K, partly from measurement. The gases and the solid's free atoms are in each method, in Gaussians, with rev-vdW-DF2's vibrations. The atoms condense by their elements' measured enthalpies of sublimation (CRC Handbook, 2000), and a compound forms from its elements in rev-vdW-DF2. It has no spin–orbit coupling, whose lowering of a heavy atom would put deposition further downhill. No rate or simulation uses it. Against the tabulated enthalpies of 12 reductions of gaseous halides and oxides by H₂, the mean absolute error was 0.46 eV (20% of the mean size) in ωB97M-V, 0.55 (23%) in ωB97M(2) and 0.35 (15%) in CCSD(T). So ωB97M-V missed our pass mark (0.5 eV and 15%). On the 26 reactions by which the slabs' methods were checked, the mean absolute error was 0.72 eV (21% of the mean size) in ωB97M-V, 0.85 (25%) in ωB97M(2) and 0.32 (9.4%) in CCSD(T). On the 3 that burn ligands, the mean absolute error was 1.68 eV (2.7% of the mean size) in ωB97M-V, 1.68 (2.7%) in ωB97M(2) and 0.32 (2.1%) in CCSD(T) (on the 1 that gave a value). No scored case had Rh or Ir.", "enthalpy_at_25_°C_eV": {"CCSD(T)": 5.23, "ωB97M-V": 4.96, "ωB97M(2)": 5.78}}}, "doses": [{"dose": "Ru(EtCp)2", "sum": "Ru(EtCp)2(g) → Ru(s) + 2 cyclo[CCCHCHCH]* + 2 C2H4(g) + 2 H2(g)", "steps": [{"step": "Ru(EtCp)2(g) → Ru(EtCp)2*", "rev-vdW-DF2": [-0.75, 0.0, 3.7, 3.6, 3.6], "r²SCAN+rVV10": [-0.79, 0.0, 3.7, 3.6, 3.6], "optB88-vdW": [-0.88, 0.0, 3.7, 3.6, 3.6], "RPBE": [0.29, 0.29, -4.5, -3.7, -3.2]}, {"step": "Ru(EtCp)2* → Ru(cyclo[C(CHCH3)CHCHCHCH])(EtCp)* + H*", "rev-vdW-DF2": [-0.96, 1.18, 1.5, 3.5, 4.8], "r²SCAN+rVV10": [-0.6, 1.23, 1.1, 3.1, 4.5], "optB88-vdW": [-1.05, 1.27, 0.6, 2.7, 4.2], "RPBE": [-0.08, 1.53, -2.2, 0.4, 2.2], "bonds_at_the_saddle": "C–H 1.54 Å", "log10_prefactor": 13.9}, {"step": "Ru(cyclo[C(CHCH3)CHCHCHCH])(EtCp)* → Ru(EtCp)* + cyclo[C(CHCH3)CHCHCHCH]*", "rev-vdW-DF2": [-1.21, 0.12, 11.4, 11.6, 11.7], "r²SCAN+rVV10": [-1.1, 0.21, 10.4, 10.8, 11.1], "optB88-vdW": [-1.26, 0.08, 11.8, 11.9, 12.0], "RPBE": [-1.49, 0.02, 12.4, 12.4, 12.5], "bonds_at_the_saddle": "Ru–C 3.07 Å", "log10_prefactor": 12.6}, {"step": "Ru(EtCp)* → Ru(cyclo[C(CHCH3)CHCHCHCH])* + H*", "rev-vdW-DF2": [0.64, 1.23, 1.4, 3.4, 4.8], "r²SCAN+rVV10": [0.91, 1.41, -0.5, 1.8, 3.5], "optB88-vdW": [0.56, 1.18, 1.9, 3.8, 5.2], "RPBE": [0.78, 1.3, 0.6, 2.8, 4.3], "bonds_at_the_saddle": "C–H 1.89 Å", "log10_prefactor": 14.2}, {"step": "Ru(cyclo[C(CHCH3)CHCHCHCH])* → Ru* + cyclo[C(CHCH3)CHCHCHCH]*", "note": "Its top is the highest of several saddles.", "rev-vdW-DF2": [0.58, 1.15, 1.3, 3.4, 4.8], "r²SCAN+rVV10": [0.78, 1.31, -0.4, 2.0, 3.7], "optB88-vdW": [0.46, 1.05, 2.4, 4.3, 5.6], "RPBE": [0.53, 1.2, 0.8, 2.9, 4.5], "bonds_at_the_saddle": "Ru–C 2.34 Å", "log10_prefactor": 13.5}, {"step": "cyclo[C(CHCH3)CHCHCHCH]* → cyclo[C(CHCH2)CHCHCHCH]* + H*", "times": "2", "rev-vdW-DF2": [0.49, 1.31, 0.6, 2.8, 4.4], "r²SCAN+rVV10": [0.76, 1.45, -0.8, 1.6, 3.4], "optB88-vdW": [0.41, 1.27, 1.0, 3.2, 4.7], "RPBE": [0.48, 1.29, 0.9, 3.0, 4.6], "bonds_at_the_saddle": "C–H 1.92 Å", "log10_prefactor": 14.4}, {"step": "cyclo[C(CHCH2)CHCHCHCH]* → cyclo[C(CHCH)CHCHCHCH]* + H*", "times": "2", "rev-vdW-DF2": [0.7, 1.33, 0.7, 2.9, 4.5], "r²SCAN+rVV10": [0.77, 1.25, 1.6, 3.7, 5.1], "optB88-vdW": [0.63, 1.42, -0.3, 2.1, 3.8], "RPBE": [0.6, 1.48, -0.9, 1.6, 3.4], "bonds_at_the_saddle": "C–H 1.59 Å", "log10_prefactor": 14.6}, {"step": "cyclo[C(CHCH)CHCHCHCH]* → cyclo[C(CHC)CHCHCHCH]* + H*", "times": "2", "rev-vdW-DF2": [0.78, 1.01, 3.5, 5.1, 6.3], "r²SCAN+rVV10": [0.87, 1.06, 3.0, 4.7, 5.9], "optB88-vdW": [0.79, 1.07, 2.8, 4.6, 5.8], "RPBE": [0.91, 1.23, 1.1, 3.1, 4.5], "bonds_at_the_saddle": "C–H 1.82 Å", "log10_prefactor": 14.0}, {"step": "cyclo[C(CHC)CHCHCHCH]* → cyclo[C(CHC)CCHCHCH]* + H*", "times": "2", "rev-vdW-DF2": [0.42, 1.48, -2.3, 0.2, 2.0], "r²SCAN+rVV10": [0.62, 1.52, -2.7, -0.1, 1.8], "optB88-vdW": [0.33, 1.5, -2.5, 0.1, 1.9], "RPBE": [0.41, 1.41, -1.6, 0.9, 2.6], "bonds_at_the_saddle": "C–H 1.25 Å", "log10_prefactor": 13.3}, {"step": "cyclo[C(CHC)CCHCHCH]* → cyclo[CCCHCHCH]* + CHC*", "times": "2", "rev-vdW-DF2": [0.14, 1.32, -0.2, 2.2, 3.9], "r²SCAN+rVV10": [0.14, 1.21, 1.0, 3.2, 4.7], "optB88-vdW": [0.12, 1.36, -0.7, 1.8, 3.5], "RPBE": [0.11, 1.47, -1.8, 0.8, 2.7], "bonds_at_the_saddle": "C–C 2.10 Å", "log10_prefactor": 13.8}, {"step": "CHC* + H* → CH2C*", "times": "2", "rev-vdW-DF2": [-0.17, 0.63, 5.9, 7.1, 7.9], "r²SCAN+rVV10": [-0.38, 0.65, 5.8, 7.0, 7.8], "optB88-vdW": [-0.09, 0.66, 5.7, 6.9, 7.8], "RPBE": [-0.11, 0.71, 5.2, 6.5, 7.4], "bonds_at_the_saddle": "C–H 1.82 Å", "log10_prefactor": 12.7}, {"step": "CH2C* + H* → CH2CH*", "times": "2", "rev-vdW-DF2": [-0.71, 0.26, 10.0, 10.5, 10.8], "r²SCAN+rVV10": [-0.78, 0.23, 10.4, 10.8, 11.1], "optB88-vdW": [-0.76, 0.31, 9.6, 10.1, 10.5], "RPBE": [-0.94, 0.33, 9.4, 10.0, 10.4], "bonds_at_the_saddle": "C–H 1.81 Å", "log10_prefactor": 12.8}, {"step": "CH2CH* + H* → C2H4*", "times": "2", "rev-vdW-DF2": [-0.57, 0.58, 5.7, 6.6, 7.4], "r²SCAN+rVV10": [-0.63, 0.4, 7.6, 8.2, 8.7], "optB88-vdW": [-0.5, 0.75, 3.9, 5.2, 6.1], "RPBE": [-0.48, 0.84, 2.9, 4.4, 5.4], "bonds_at_the_saddle": "C–H 1.49 Å", "log10_prefactor": 11.8}, {"step": "C2H4* → C2H4(g)", "times": "2", "rev-vdW-DF2": [0.94, 0.94, 6.8, 8.5, 9.7], "r²SCAN+rVV10": [0.81, 0.81, 8.2, 9.6, 10.6], "optB88-vdW": [1.02, 1.02, 6.0, 7.8, 9.1], "RPBE": [0.5, 0.5, 11.5, 12.4, 12.9], "log10_prefactor": 16.8}, {"step": "2 H* → H2*", "times": "2", "rev-vdW-DF2": [0.34, 1.19, 0.7, 2.8, 4.3], "r²SCAN+rVV10": [0.15, 1.0, 2.8, 4.5, 5.8], "optB88-vdW": [0.44, 1.35, -1.0, 1.4, 3.2], "RPBE": [0.33, 1.31, -0.6, 1.8, 3.5], "bonds_at_the_saddle": "H–H 1.11 Å", "log10_prefactor": 13.3}, {"step": "H2* → H2(g)", "times": "2", "rev-vdW-DF2": [0.05, 0.05, 11.7, 11.7, 11.6], "r²SCAN+rVV10": [0.04, 0.04, 11.8, 11.7, 11.6], "optB88-vdW": [0.06, 0.06, 11.6, 11.6, 11.5], "RPBE": [-0.01, 0.0, 12.3, 12.1, 12.0], "log10_prefactor": 12.1}, {"step": "Ru* → Ru(s)", "reaction_energy_eV": {"rev-vdW-DF2": -1.54, "r²SCAN+rVV10": -1.83, "optB88-vdW": -1.37, "RPBE": -1.11}}]}, {"dose": "AlCl3", "sum": "Ru(s) + 1/2 [AlCl3]2(g) → RuAl(s) + 3 Cl*", "steps": [{"step": "[AlCl3]2(g) → 2 AlCl3*", "times": "1/2", "rev-vdW-DF2": [-3.82, 0.0, 4.6, 3.9, 2.5], "r²SCAN+rVV10": [-3.88, 0.0, 4.7, 4.5, 3.7], "optB88-vdW": [-3.85, 0.0, 4.7, 4.1, 2.8], "RPBE": [-2.43, 0.0, 2.6, 1.1, 0.0]}, {"step": "AlCl3* → AlCl2* + Cl*", "note": "Its lowest proposed path had no saddle. Any further barrier is the height of a pose on that path over the lowest one.", "rev-vdW-DF2": [0.51, 0.57, 7.9, 9.0, 9.8], "r²SCAN+rVV10": [0.65, 0.69, 6.6, 8.0, 8.9], "optB88-vdW": [0.47, 0.54, 8.1, 9.2, 10.0], "RPBE": [0.34, 0.51, 8.5, 9.5, 10.2], "log10_prefactor": 14.0}, {"step": "AlCl2* → AlCl* + Cl*", "rev-vdW-DF2": [0.1, 0.34, 9.3, 9.9, 10.3], "r²SCAN+rVV10": [0.47, 0.72, 5.2, 6.6, 7.5], "optB88-vdW": [0.07, 0.32, 9.5, 10.1, 10.5], "RPBE": [0.06, 0.41, 8.5, 9.2, 9.8], "bonds_at_the_saddle": "Al–Cl 3.56 Å", "log10_prefactor": 12.9}, {"step": "AlCl* → Al* + Cl*", "rev-vdW-DF2": [-0.1, 0.23, 10.2, 10.6, 10.9], "r²SCAN+rVV10": [-0.08, 0.33, 9.1, 9.7, 10.1], "optB88-vdW": [-0.11, 0.18, 10.7, 11.0, 11.2], "RPBE": [-0.24, 0.22, 10.2, 10.6, 10.9], "bonds_at_the_saddle": "Al–Cl 3.65 Å", "log10_prefactor": 12.6}, {"step": "Ru(s) + Al* → RuAl(s)", "reaction_energy_eV": {"rev-vdW-DF2": -2.03, "r²SCAN+rVV10": -2.45, "optB88-vdW": -1.98, "RPBE": -2.0}}]}, {"dose": "H2", "sum": "2 cyclo[CCCHCHCH]* + 17/2 H2(g) + 3 Cl* → 5 C2H4(g) + 3 HCl(g)", "steps": [{"step": "cyclo[CCCHCHCH]* → cyclo[CCCCHCH]* + H*", "times": "2", "rev-vdW-DF2": [1.35, 2.23, -8.5, -4.7, -1.9], "r²SCAN+rVV10": [1.64, 2.29, -9.2, -5.2, -2.4], "optB88-vdW": [1.27, 2.37, -10.1, -5.9, -3.0], "RPBE": [1.34, 2.21, -8.4, -4.6, -1.8], "bonds_at_the_saddle": "C–H 1.59 Å", "log10_prefactor": 14.9}, {"step": "cyclo[CCCCHCH]* → CCHCHCC*", "times": "2", "rev-vdW-DF2": [0.52, 1.53, -2.3, 0.4, 2.4], "r²SCAN+rVV10": [0.55, 1.47, -1.6, 1.0, 2.9], "optB88-vdW": [0.52, 1.62, -3.3, -0.4, 1.7], "RPBE": [0.66, 1.66, -3.7, -0.7, 1.4], "bonds_at_the_saddle": "C–C 2.24 Å", "log10_prefactor": 13.9}, {"step": "CCHCHCC* → CHCHC* + C2*", "times": "2", "rev-vdW-DF2": [0.59, 1.06, 2.8, 4.7, 6.1], "r²SCAN+rVV10": [0.52, 1.0, 3.4, 5.2, 6.5], "optB88-vdW": [0.49, 0.99, 3.6, 5.4, 6.6], "RPBE": [0.46, 1.04, 3.0, 4.9, 6.2], "bonds_at_the_saddle": "C–C 2.45 Å", "log10_prefactor": 14.0}, {"step": "CHCHC* → CHC* + CH*", "times": "2", "rev-vdW-DF2": [1.02, 1.71, -3.6, -0.6, 1.6], "r²SCAN+rVV10": [1.02, 1.67, -3.2, -0.2, 1.9], "optB88-vdW": [1.08, 1.86, -5.2, -1.9, 0.4], "RPBE": [1.0, 1.83, -4.8, -1.6, 0.7], "bonds_at_the_saddle": "C–C 2.24 Å", "log10_prefactor": 14.5}, {"step": "H2(g) → H2*", "times": "17/2", "rev-vdW-DF2": [-0.05, 0.0, 5.8, 5.7, 5.7], "r²SCAN+rVV10": [-0.04, 0.0, 5.8, 5.7, 5.7], "optB88-vdW": [-0.06, 0.0, 5.8, 5.7, 5.7], "RPBE": [0.01, 0.01, 5.8, 5.7, 5.7]}, {"step": "H2* → 2 H*", "times": "17/2", "rev-vdW-DF2": [-0.34, 0.86, 1.5, 2.9, 3.9], "r²SCAN+rVV10": [-0.15, 0.84, 1.6, 3.0, 4.0], "optB88-vdW": [-0.44, 0.91, 0.9, 2.4, 3.4], "RPBE": [-0.33, 0.98, 0.2, 1.8, 3.0], "bonds_at_the_saddle": "H–H 1.11 Å", "log10_prefactor": 10.4}, {"step": "CH* → C* + H*", "rev-vdW-DF2": [0.53, 1.45, -1.7, 0.8, 2.7], "r²SCAN+rVV10": [0.76, 1.45, -1.7, 0.9, 2.7], "optB88-vdW": [0.42, 1.48, -2.0, 0.6, 2.5], "RPBE": [0.43, 1.62, -3.5, -0.6, 1.4], "bonds_at_the_saddle": "C–H 1.67 Å", "log10_prefactor": 13.6}, {"step": "C2* + H* → CHC*", "times": "2", "rev-vdW-DF2": [-0.29, 0.4, 8.3, 9.1, 9.6], "r²SCAN+rVV10": [-0.27, 0.42, 8.1, 8.9, 9.4], "optB88-vdW": [-0.2, 0.44, 7.9, 8.7, 9.3], "RPBE": [-0.33, 0.47, 7.5, 8.4, 9.0], "bonds_at_the_saddle": "C–H 1.88 Å", "log10_prefactor": 12.5}, {"step": "CH* + C* → CHC*", "rev-vdW-DF2": [-0.9, 0.83, 3.8, 5.3, 6.4], "r²SCAN+rVV10": [-0.99, 0.82, 3.8, 5.4, 6.5], "optB88-vdW": [-0.88, 0.86, 3.4, 5.1, 6.2], "RPBE": [-0.83, 0.97, 2.3, 4.1, 5.4], "bonds_at_the_saddle": "C–C 2.32 Å", "log10_prefactor": 12.6}, {"step": "CHC* + H* → C2H2*", "times": "5", "rev-vdW-DF2": [-0.5, 0.52, 7.7, 8.7, 9.4], "r²SCAN+rVV10": [-0.53, 0.35, 9.5, 10.1, 10.6], "optB88-vdW": [-0.55, 0.61, 6.7, 7.8, 8.6], "RPBE": [-0.64, 0.63, 6.5, 7.7, 8.5], "bonds_at_the_saddle": "C–H 1.79 Å", "log10_prefactor": 13.2}, {"step": "C2H2* + H* → CH2CH*", "times": "5", "rev-vdW-DF2": [-0.38, 0.7, 5.5, 6.7, 7.6], "r²SCAN+rVV10": [-0.63, 0.63, 6.2, 7.3, 8.1], "optB88-vdW": [-0.29, 0.77, 4.7, 6.1, 7.1], "RPBE": [-0.41, 0.85, 3.9, 5.4, 6.5], "bonds_at_the_saddle": "C–H 1.85 Å", "log10_prefactor": 12.9}, {"step": "CH2CH* + H* → C2H4*", "times": "5", "values": "as above"}, {"step": "C2H4* → C2H4(g)", "times": "5", "values": "as above"}, {"step": "Cl* + H* → HCl*", "times": "3", "note": "Its lowest proposed path had no saddle. Any further barrier is the height of a pose on that path over the lowest one.", "rev-vdW-DF2": [1.83, 1.98, -6.9, -3.0, -0.3], "r²SCAN+rVV10": [1.73, 1.88, -5.8, -2.2, 0.4], "optB88-vdW": [1.97, 2.11, -8.3, -4.2, -1.3], "RPBE": [1.82, 1.9, -6.0, -2.3, 0.3], "log10_prefactor": 14.4}, {"step": "HCl* → HCl(g)", "times": "3", "rev-vdW-DF2": [0.3, 0.3, 11.2, 11.7, 12.0], "r²SCAN+rVV10": [0.3, 0.3, 11.2, 11.6, 12.0], "optB88-vdW": [0.31, 0.31, 11.1, 11.5, 11.9], "RPBE": [0.05, 0.05, 13.0, 13.1, 13.1], "log10_prefactor": 14.3}]}]}, "competing_reactions": {"fastest_steps_of_each_reactant_and_ligand": {"Ru(EtCp)2*": [{"step": "Ru(EtCp)2* → Ru(EtCp)2(g)", "rev-vdW-DF2": [0.75, 0.75, 10.1, 11.3, 12.2], "r²SCAN+rVV10": [0.79, 0.79, 9.7, 11.0, 11.8], "optB88-vdW": [0.88, 0.88, 8.7, 10.2, 11.2], "RPBE": [-0.29, 0.0, 13.0, 13.1, 13.1], "log10_prefactor": 17.9}, {"step": "Ru(EtCp)2* → Ru(cyclo[C(CHCH3)CHCHCHCH])(EtCp)* + H*", "values": "as above"}, {"step": "Ru(EtCp)2* + H* → Ru(EtCp)* + EtCpH*", "note": "Its top isn't a converged saddle, but is held where a learned potential's was.", "rev-vdW-DF2": [-1.8, -10.3, -6.3, -3.5], "r²SCAN+rVV10": [-1.56, 2.4, -11.6, -7.4, -4.5], "optB88-vdW": [-1.84, 2.31, -10.6, -6.6, -3.8], "RPBE": [-1.22, 2.72, -15.0, -10.2, -6.9], "log10_prefactor": 13.7}], "AlCl3*": [{"step": "AlCl3* → AlCl2* + Cl*", "values": "as above"}, {"step": "AlCl3* → AlCl3(g)", "rev-vdW-DF2": [2.54, 2.54, -9.3, -4.8, -1.6], "r²SCAN+rVV10": [2.66, 2.66, -10.5, -5.8, -2.5], "optB88-vdW": [2.57, 2.57, -9.6, -5.0, -1.9], "RPBE": [1.67, 1.67, 0.0, 2.9, 4.9], "log10_prefactor": 17.6}], "H2*": [{"step": "H2* → H2(g)", "values": "as above"}, {"step": "H2* → 2 H*", "values": "as above"}], "(EtCp)*": [{"step": "(EtCp)* → cyclo[C(CHCH3)CHCHCHCH]* + H*", "rev-vdW-DF2": [-0.32, 1.01, 3.4, 4.9, 6.0], "r²SCAN+rVV10": [-0.14, 1.04, 3.0, 4.6, 5.8], "optB88-vdW": [-0.37, 1.08, 2.5, 4.2, 5.4], "RPBE": [-0.14, 1.28, 0.4, 2.5, 4.0], "bonds_at_the_saddle": "C–H 1.58 Å", "log10_prefactor": 13.8}]}, "the_precursor_alone": {"about": "One dose and purge of the precursor on the clean face at 400 °C, in rev-vdW-DF2's simulation.", "gases_given_off_less_taken_up_per_nm2": {"H2(g)": 0.024, "C2H2(g)": 0.007, "Ru(EtCp)2(g)": -0.0055}, "left_on_each_nm2": {}, "one_of_its_routes": "Ru(EtCp)2(g) → Ru(s) + 2 cyclo[CCCHCHCH]* + 2 C2H2(g) + 4 H2(g)", "steps": [{"step": "Ru(EtCp)2(g) → Ru(EtCp)2*", "values": "as above"}, {"step": "Ru(EtCp)2* → Ru(cyclo[C(CHCH3)CHCHCHCH])(EtCp)* + H*", "values": "as above"}, {"step": "Ru(cyclo[C(CHCH3)CHCHCHCH])(EtCp)* → Ru(EtCp)* + cyclo[C(CHCH3)CHCHCHCH]*", "values": "as above"}, {"step": "Ru(EtCp)* → Ru(cyclo[C(CHCH3)CHCHCHCH])* + H*", "values": "as above"}, {"step": "Ru(cyclo[C(CHCH3)CHCHCHCH])* → Ru* + cyclo[C(CHCH3)CHCHCHCH]*", "values": "as above"}, {"step": "cyclo[C(CHCH3)CHCHCHCH]* → cyclo[C(CHCH2)CHCHCHCH]* + H*", "times": "2", "values": "as above"}, {"step": "cyclo[C(CHCH2)CHCHCHCH]* → cyclo[C(CHCH)CHCHCHCH]* + H*", "times": "2", "values": "as above"}, {"step": "cyclo[C(CHCH)CHCHCHCH]* → cyclo[C(CHC)CHCHCHCH]* + H*", "times": "2", "values": "as above"}, {"step": "cyclo[C(CHC)CHCHCHCH]* → cyclo[C(CHC)CCHCHCH]* + H*", "times": "2", "values": "as above"}, {"step": "cyclo[C(CHC)CCHCHCH]* → cyclo[CCCHCHCH]* + CHC*", "times": "2", "values": "as above"}, {"step": "CHC* + H* → C2H2*", "times": "2", "values": "as above"}, {"step": "C2H2* → C2H2(g)", "times": "2", "rev-vdW-DF2": [1.75, 1.75, -1.6, 1.5, 3.7], "r²SCAN+rVV10": [1.64, 1.64, -0.4, 2.5, 4.6], "optB88-vdW": [1.84, 1.84, -2.5, 0.8, 3.1], "RPBE": [1.39, 1.39, 2.2, 4.7, 6.4], "log10_prefactor": 17.0}, {"step": "2 H* → H2*", "times": "4", "values": "as above"}, {"step": "H2* → H2(g)", "times": "4", "values": "as above"}, {"step": "Ru* → Ru(s)", "values": "as above"}]}, "by_thermodynamics": {"about": "Each reactant's most favourable overall reaction by itself or with the film, whatever its rate, among the calculated solids and this network's gases, by rev-vdW-DF2's free energy at 300 °C.", "Ru(EtCp)2": {"reaction": "Ru(EtCp)2(g) → Ru(s) + 19/2 C(s) + 9/2 CH4(g)", "electronic energy, and free energy at 200, 300 and 400 °C with each gas at 1 bar, in eV": {"rev-vdW-DF2": [-4.77, -7.06, -7.48, -7.89], "r²SCAN+rVV10": [-4.83, -7.13, -7.55, -7.95], "optB88-vdW": [-4.96, -7.26, -7.68, -8.08], "RPBE": [-3.83, -6.12, -6.54, -6.95]}, "agreement": "The functionals agree on the sign at 300 °C, where they differ by up to 1.14 eV, or 16% of its mean size."}, "AlCl3": {"reaction": "AlCl3(g) → 1/2 [AlCl3]2(g)", "electronic energy, and free energy at 200, 300 and 400 °C with each gas at 1 bar, in eV": {"rev-vdW-DF2": [-0.63, -0.22, -0.14, -0.06], "r²SCAN+rVV10": [-0.72, -0.3, -0.23, -0.15], "optB88-vdW": [-0.65, -0.24, -0.16, -0.08], "RPBE": [-0.46, -0.05, 0.03, 0.11]}, "agreement": "The functionals disagree on the sign at 300 °C, where they differ by up to 0.26 eV, or 186% of its mean size."}, "H2": "none"}, "decomposition_in_the_gas": {"method": "Single points in Gaussian bases in our DFT code, on PBE0-D3(BJ) structures, for the single steps that a search with the learned potential OrbMol-v2 found likeliest. Saddles have transition-state theory's rates, and bonds that break without one a ceiling, from rejoining at every collision. The rates are for 10 Pa of the vapour in 100 Pa of N2, and are forward ones alone, so less is lost where the products rejoin. Surfaces, chains and routes of several steps aren't counted, and can be far faster. Against 5 measured rates of silanes' and aluminium alkyls' eliminations at high pressure, the rates were off by a mean factor of 18.1 in ωB97M-V, 19.8 in PBE0-D3(BJ) and 86.0 in r²SCAN-D4. As free-energy barriers, in ωB97M-V, 8 differences between them of over 0.2 eV (0.68 on average) were 29% off, and 100% had the right sign. So ωB97M-V missed our pass mark (tenfold, with differences under 50% off and 85% right in sign). No transition metal's rate was checked, nor the slowing at low pressure. These rates aren't in the simulation.", "Ru(EtCp)2": {"fastest_at_400_°C": "Ru(EtCp)2 → Ru(cyclo[C(CH2)CHCHCHCH])(EtCp) + CH3", "log10 of a ceiling on the calculated channels' forward rate per second at 200, 300 and 400 °C": {"ωB97M-V": [-18.3, -11.7, -7.0], "PBE0-D3(BJ)": [-16.8, -10.4, -5.9], "r²SCAN-D4": [-13.3, -7.5, -3.5], "ωB97M(2)": [-18.6, -11.9, -7.2], "CCSD(T)": [-17.8, -11.2, -6.6]}}, "AlCl3": {"fastest_at_400_°C": "AlCl3 → AlCl2 + Cl", "log10 of a ceiling on the calculated channels' forward rate per second at 200, 300 and 400 °C": {"ωB97M-V": [-40.4, -30.4, -24.0], "PBE0-D3(BJ)": [-38.6, -28.8, -22.6], "r²SCAN-D4": [-38.8, -29.1, -22.9], "ωB97M(2)": [-39.3, -29.6, -23.4], "CCSD(T)": [-39.3, -29.6, -23.4]}, "notes_on_the_results": {"doubts": ["The splitting of Al2Cl6 isn't counted as decomposition. In ωB97M-V, 0.134% of the formula units in 10 Pa are single AlCl3 at 100 °C, and 99.8% at 400 °C. The total lacks their reactions with each other, and the oligomers' own channels."]}}, "H2": {"fastest_at_400_°C": "H2 → 2 H", "log10 of a ceiling on the calculated channels' forward rate per second at 200, 300 and 400 °C": {"ωB97M-V": [-39.8, -31.6, -25.8], "PBE0-D3(BJ)": [-38.0, -30.1, -24.5], "r²SCAN-D4": [-39.4, -31.3, -25.6], "ωB97M(2)": [-39.8, -31.6, -25.8], "CCSD(T)": [-40.2, -31.9, -26.1]}}}}, "simulated_growth": {"about": "Simulated every 25 °C. Growth is the metal's atoms a nm² in the last cycle, and counts from 0.15. It's unlimited, as in chemical vapour deposition, if it's over 30 or if a dose of the precursor by itself still deposits over a quarter as much after 200 to 1,900 s of it, on the shared steps, which lack any traps or routes that this cycle's add. That deposit may then still be changing, by tenfold or more. What one reactant deposits otherwise is named at about that share, and etching is a net loss of the metal. Such rates assume an endless supply of gas. Self-limited growth needn't be saturated, since the cycle may clear the residues that stop a reactant by itself. A window is where growth is self-limited, the metal's share of the deposit is within 9 at.% of the film's, the precursor doesn't go on depositing with its residues, and no foreign solid is named. One is named only if it's favoured at the end of every dose (in unlimited growth, of the precursor's), among the elements and the incomplete set of compounds, nearly all binary, that were calculated. The face also has to hold over one atom a nm² of each of its foreign elements, even if only in whole ligands, so a solid may be favoured within a window too. Of several, the one that gains most for each of its atoms is named, though another may be more stable. All four functionals put every checked deposition from a halide, a carbonyl or RuO4 too far uphill, by about half of its enthalpy's mean size, so a lack of growth, or etching, may be false even where they agree.", "doubt": "Its outcome depends on steps whose tops weren't found. The precursor's carbon has no sink in the model's main runs, so any that stays shuts the face, and limits the growth by assumption. A lack of deposition by the precursor alone, or a window's upper end, is therefore no sign that it's stable. In the other limit, if its carbon can also become graphite with no barrier, which may be too easy, the precursor alone still stops up to 650 °C in rev-vdW-DF2. Other residues, or fragments that don't reach bare C, can still shut the face, so that is no sign of stability either.", "rev-vdW-DF2": {"outcomes": {"50 to 250 °C": "no growth of RuAl", "275 to 450 °C": "no growth of RuAl, with solid C favoured", "475 to 650 °C": "no growth of RuAl"}, "°C": [100, 150, 200, 250, 300, 350, 400], "Ru in a cycle": [0, 0, 0, 0, 0, 0, 0], "Al in a cycle": [0, 0, 0, -0.011, -0.0081, 0, 0], "Ru from the precursor alone, with no sink for its carbon": [0, 0, 0, 0, 0, 0, 0], "Ru from the precursor alone, if its residues can form solids, and its carbon graphite, with no barrier": [0, 0, 0, 0, 0, 0, 0], "still_changing_in_the_last_cycle": "275 °C", "where_the_film_loses_almost_only_Al,_which_can't_last": "250 °C", "C left in broken ligands by its first dose": [0, 0, 0.0052, 0.012, 0.024, 0.041, 0.061], "at_400_°C_where_the_cycles_give_no_growth": {"left_on_each_nm2": {"Cl*": 5.8, "cyclo[CCCHCHCH]*": 0.51}, "most_limiting_step": "The face is still slowly filling with C, of which the doses remove less than they bring."}}, "r²SCAN+rVV10": {"outcomes": {"50 to 300 °C": "no growth of RuAl", "325 to 450 °C": "no growth of RuAl, with solid C favoured", "475 to 650 °C": "no growth of RuAl"}, "°C": [100, 150, 200, 250, 300, 350, 400], "Ru in a cycle": [0, 0, 0, 0, 0, 0, 0], "Al in a cycle": [0, 0, 0, 0, 0, 0.0056, 0.021], "Ru from the precursor alone, with no sink for its carbon": [0, 0, 0, 0, 0, 0, 0], "Ru from the precursor alone, if its residues can form solids, and its carbon graphite, with no barrier": [0, 0, 0, 0, 0, 0, 0], "still_changing_in_the_last_cycle": "375 and 425 to 450 °C", "C left in broken ligands by its first dose": [0, 0, 0, 0.0074, 0.023, 0.042, 0.064], "at_400_°C_where_the_cycles_give_no_growth": {"left_on_each_nm2": {"Cl*": 3.4, "cyclo[CCCHCHCH]*": 0.51}, "most_limiting_step": "The face is still slowly filling with C, of which the doses remove less than they bring."}}, "optB88-vdW": {"outcomes": {"50 to 200 °C": "no growth of RuAl", "225 to 475 °C": "no growth of RuAl, with solid C favoured", "500 to 650 °C": "no growth of RuAl"}, "°C": [100, 150, 200, 250, 300, 350, 400], "Ru in a cycle": [0, 0, 0, 0, 0, 0, 0], "Al in a cycle": [0, 0, 0, -0.0083, 0, 0, 0], "Ru from the precursor alone, with no sink for its carbon": [0, 0, 0, 0, 0, 0, 0], "Ru from the precursor alone, if its residues can form solids, and its carbon graphite, with no barrier": [0, 0, 0, 0, 0, 0, 0], "still_changing_in_the_last_cycle": "275 °C", "where_the_film_loses_almost_only_Al,_which_can't_last": "425 °C", "C left in broken ligands by its first dose": [0, 0.0071, 0.016, 0.034, 0.063, 0.1, 0.13], "at_400_°C_where_the_cycles_give_no_growth": {"left_on_each_nm2": {"Cl*": 6.2, "cyclo[CCCHCHCH]*": 0.8}, "most_limiting_step": "The face is still slowly filling with C, of which the doses remove less than they bring."}}, "RPBE": {"outcomes": {"50 to 650 °C": "no growth of RuAl"}, "°C": [100, 150, 200, 250, 300, 350, 400], "Ru in a cycle": [0, 0, 0, 0, 0, 0, 0], "Al in a cycle": [0, 0, 0, 0, 0, 0, -0.044], "Ru from the precursor alone, with no sink for its carbon": [0, 0, 0, 0, 0, 0, 0], "Ru from the precursor alone, if its residues can form solids, and its carbon graphite, with no barrier": [0, 0, 0, 0, 0, 0, 0], "still_changing_in_the_last_cycle": "425 °C", "where_the_film_loses_almost_only_Al,_which_can't_last": "375 to 400 °C", "C left in broken ligands by its first dose": [0, 0, 0, 0, 0, 0, 0], "at_400_°C_where_the_cycles_give_no_growth": {"left_on_each_nm2": {"Cl*": 4.8}, "most_limiting_step": "None was confirmed. Making H2* → 2 H* ten times faster both ways raises the growth a few cycles later from -8.5e-06 to 0.00026, the most of 8 tried that pile up no residue, but that gain fades. Over the last 20 of 200 more cycles the mean growth is 1e-10 with that haste, and -1.3e-06 without. No other step was followed so long."}}, "rev-vdW-DF2, if every adsorbate crowds every other": {"50 to 650 °C": "no growth of RuAl"}, "rev-vdW-DF2, if a metal atom can join or leave the film with one halogen, as at a kink": {"50 to 250 °C": "no growth of RuAl", "275 to 450 °C": "no growth of RuAl, with solid C favoured", "475 to 650 °C": "no growth of RuAl"}}, "one_simulated_cycle": {"about": "Cycle 100 of rev-vdW-DF2's simulation at 400 °C, on each nm². Only the largest amounts are given.", "doses": [{"dose": "Ru(EtCp)2", "gases_given_off_less_taken_up": {"AlCl3(g)": 0.017, "HCl(g)": 0.01}, "left_after_its_purge": {"Cl*": 5.7, "cyclo[CCCHCHCH]*": 0.51}, "change_in_solids": {}}, {"dose": "AlCl3", "gases_given_off_less_taken_up": {"AlCl3(g)": -0.3, "AlCl(g)": 0.18}, "left_after_its_purge": {"Cl*": 6.5, "cyclo[CCCHCHCH]*": 0.51}, "change_in_solids": {"Ru(s)": -0.13, "RuAl(s)": 0.13}}, {"dose": "H2", "gases_given_off_less_taken_up": {"HCl(g)": 0.35, "H2(g)": -0.18, "AlCl3(g)": 0.11}, "left_after_its_purge": {"Cl*": 5.8, "cyclo[CCCHCHCH]*": 0.51}, "change_in_solids": {"Ru(s)": 0.11, "RuAl(s)": -0.11}}], "atoms_still_piling_up_in_each_cycle": {"C": 0.013, "H": 0.0075}}, "simulated_window_up_to_400_°C": {"rev-vdW-DF2": "none", "r²SCAN+rVV10": "none", "optB88-vdW": "none", "RPBE": "none", "agreement": "No functional has one.", "rev-vdW-DF2, if every adsorbate crowds every other": "none", "rev-vdW-DF2, if the steps whose tops weren't found have no barrier": "none", "rev-vdW-DF2, if a metal atom can join or leave the film with one halogen, as at a kink": "none"}}